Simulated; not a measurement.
{"formula": "Na3Mn2ThSe6", "space_group": "C2/m", "property": "magnetic ground state among collinear orders", "method": {"name": "r²SCAN", "program": "dft", "known_error": "On metals of V to Ni other than oxides and halides in our tests, it told rightly whether a magnet has a net moment or is an antiferromagnet in 82 of 96, made strong magnets' net moments 14% too large on average, and gave moments to 13 of 22 that have no magnetic order. Its competing phases and elements may have used any of our builds. Put on one zero, their energies agreed within 0.13 meV per atom in nine of ten, but about one magnetic run in fifty ended in another state."}, "notes": ["The moments are spins alone, and a site's is that within a sphere whose radius is about 0.4 of its atom's shortest bond.", "The values with spin–orbit coupling rest on a further run, with no atom moved and the spins started along c. All the others leave it out.", "The polarisation is averaged over about 0.1 eV.", "Without a U, r²SCAN can turn an insulating sulfide or selenide with moments into a metal, as r²SCAN did GaV₄S₈ in our tests, though most such metals had no gap in HSE06 either.", "r²SCAN can give a metal moments that are too large, or that the real one lacks, and can choose the wrong order."], "caution": "Some of these results are doubtful; see the notes after them.", "values": {"magnetic_order": "ferromagnetic", "kind_of_order_is_decided_in_this_method": false, "net_moment_μB_per_formula_unit": 9.0, "magnetisation_T": 0.36, "site_moments_μB": {"Mn": 4.26, "Th": 0.05}, "spin_polarisation_at_fermi_level_percent": 100, "whole_band_gap_of_the_insulating_spin_eV": 2.23, "with_spin_orbit": {"sizes_of_spin_moments_μB": {"Mn": 4.26}, "net_spin_moment_μB_per_formula_unit": 9.0}, "without_it_on_the_same_k_points": {"sizes_of_spin_moments_μB": {"Mn": 4.26}, "net_spin_moment_μB_per_formula_unit": 9.0}, "list_of_orders": [{"order": "parallel spins", "energy_meV_per_magnetic_atom": 0}, {"order": "spins opposed in none of the Mn–Mn pairs at 3.97 Å, none at 3.99 Å and half at 7.36 Å", "energy_meV_per_magnetic_atom": 1.5}, {"order": "spins opposed in none of the Mn–Mn pairs at 3.97 Å, none at 3.99 Å and all at 7.36 Å", "energy_meV_per_magnetic_atom": 2.7}, {"order": "spins opposed in half of the Mn–Mn pairs at 3.97 Å, all at 3.99 Å and 3/4 at 7.36 Å", "energy_meV_per_magnetic_atom": 35}, {"order": "spins opposed in all of the Mn–Mn pairs at 3.97 Å, none at 3.99 Å and half at 7.36 Å", "energy_meV_per_magnetic_atom": 41}]}, "structure": {"cell": {"a": 6.849, "b": 12, "c": 7.359, "beta": 108.03}, "sites": [["Na", "2a", 0, 0, 0], ["Na", "4g", 0, 0.3362, 0], ["Mn", "4h", 0, 0.1664, 0.5], ["Th", "2d", 0, 0.5, 0.5], ["Se", "4i", 0.2219, 0, 0.7243], ["Se", "8j", 0.245, 0.1768, 0.2796]], "relaxed_in": "r²SCAN", "starting_structure": "a calculated one from the Alexandria database"}, "ground_state": {"method": "r²SCAN", "program": "dft", "energy_above_hull_meV_per_atom": 39}, "notes_on_the_results": {"notes": ["By their coarse meshes of k-points, the list's energies can be several meV off.", "The magnetic order is undecided, since the lowest states are too close to rank with confidence. One of them has opposed spins and no net moment, and the values are for another.", "This is the lowest state found from 13 collinear starts. The list's distances and energies, per Mn, are from rougher runs with fewer k-points, on the structure relaxed from parallel spins. With the two compared states relaxed and with the full k-points, the best other state of short period (spins opposed in half of the pairs at 3.97 Å, none at 3.99 Å and 1/4 at 7.36 Å) lies 2.8 meV per Mn higher. An order that turns over less often, as with two layers up and two down, or unevenly, as with one spin in four, lies closer to parallel spins, at +1.6 meV per Mn with the full k-points, but isn't counted as the best other state. The list leaves out further states, from +36 up.", "The best other state, which lay at +51 meV per Mn in the rougher runs, has relaxed into a structure that differs from the ground state's by a strain of up to 2.4% and shifts of up to 0.12 Å. A start with parallel spins that is relaxed from there reaches no clearly lower form.", "The ground state's Fermi level lies about 0.3 eV below a gap of about 1.2 eV, with 1 hole between them for every 12 atoms. It is a half-metal, with its gap in the minority spin."]}}